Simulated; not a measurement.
{"formula": "SrYb2(PO4)2·2H2O", "space_group": "C2/m", "property": "band gap", "method": {"name": "HSE06, without phonons or spin–orbit coupling, but for the values that name the coupling", "program": "dft", "known_error": "In our tests on two compounds of divalent ytterbium, HSE06's gap without spin–orbit coupling was 0.3 and 0.85 eV narrower than the measured one."}, "notes": ["The change that spin–orbit coupling makes to the gap is from HSE06 made self-consistent with it.", "HSE06 puts ytterbium's filled 4f levels too high, so a gap that starts from them is too narrow, and far too narrow with the coupling.", "The remaining notes are on the crystal's structure and ground state.", "r²SCAN binds trivalent Yb too weakly, by about 0.6 eV for each Yb atom beyond its usual error, and divalent YbCl₂ by 0.4, in our tests against measurement."], "caution": "The crystal's structure or ground state is in some doubt; see the notes after the results.", "values": {"band_gap_eV": 1.74, "gap_type": "direct", "valence_top_at": "Γ", "conduction_bottom_at": "Γ", "least_direct_gap_eV": 1.74, "band_gap_with_spin_orbit_eV": 1.16, "least_direct_gap_with_spin_orbit_eV": 1.16}, "structure": {"cell": {"a": 9.159, "b": 6.673, "c": 7.759, "beta": 114.28}, "sites": [["Sr", "2a", 0, 0, 0], ["Yb", "4f", 0.25, 0.25, 0.5], ["H", "4i", 0.0598, 0, 0.6453], ["H", "4i", 0.2355, 0, 0.8032], ["P", "4i", 0.4032, 0, 0.1967], ["O", "4i", 0.1679, 0, 0.6527], ["O", "4i", 0.2754, 0, 0.9933], ["O", "4i", 0.3029, 0, 0.3204], ["O", "8j", 0.0085, 0.3097, 0.2398]], "relaxed_in": "r²SCAN", "starting_structure": "a calculated one from the Open Quantum Materials Database"}, "ground_state": {"method": "r²SCAN", "program": "dft", "energy_above_hull_meV_per_atom": 143, "band_gap_eV": 0.0, "band_gap_with_spin_orbit_eV": 0.0, "magnetic_order": "none"}, "notes_on_the_results": {"notes": ["The structure was relaxed as a metal's, since r²SCAN leaves it no gap.", "The remaining notes are on the crystal's structure and ground state.", "r²SCAN puts ytterbium's filled 4f states too high, which often closes a gap. In that functional the crystal's electrons nearly fill whole bands, so the real one may well be a semiconductor.", "Spin–orbit coupling takes the ground state's density of states at the Fermi level from 0.17 to 0.00 per eV per atom."]}, "run_times": {"this_property": ["HSE06 single point with band energies, 2 runs (19 atoms, bands at 7 k-points): 2.7 min (45 k-points) and 3.3 min (75 k-points) on 16 vCPUs (Intel Xeon).", "HSE06+SOC single point with band energies (19 atoms, 45 k-points, bands at 2 k-points): 8.2 min on 32 vCPUs (Intel Xeon).", "Together these used 6.0 vCPU-hours."]}}